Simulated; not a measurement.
{"fragment": "CH3C(CH2)CH3", "formula": "C4H8", "covered_by": "Si*, 18 in the cell, or 14.5 a nm²", "face": "tetragonal WSi₂(112)", "about": "Part of a network of reactions for the thermal atomic layer deposition of WSi2 on itself. The slab was cut from the crystal at rev-vdW-DF2's lattice (a = 3.226, c = 7.858 Å), and is 8.4 Å thick, with its lowest 57% of atoms held and Si outermost. In rev-vdW-DF2 it had the lowest surface energy of 19 endings of 9 low-index faces that aren't polar, each in its smallest cell, at chemical potentials midway between those of the film's equilibria with its two neighbouring solids. In rev-vdW-DF2's tests of this slab with Cl, CO and an adatom, a finer k-mesh than the energies' moved an energy of adsorption by up to 0.005 eV (0.3%), a wider cell (where the site was the same) by 0.04 eV (2.4%), and more held layers by 0.09 eV (5.5%), where the percentages are of those energies' mean size. Its outer atoms shift off their symmetric places, in patterns that lie within 0.02 eV a cell of one another. The film is taken to be this form of the crystal, though it may grow in another, or be amorphous.", "method": "Plane-wave PAW DFT in our DFT code. rev-vdW-DF2 made the structures and vibrations, from starts that learned potentials proposed, and r²SCAN+rVV10, optB88-vdW and RPBE are single points on those structures. optB88-vdW is close kin to rev-vdW-DF2, so their agreement shows little. RPBE has no dispersion, so it binds large fragments too weakly, to the slab and to each other. A star marks what is adsorbed. Energies are electronic, with no zero-point energy unless they say so. PET-MAD ran with D3 dispersion. The slab is W24Si60, with its lowest 48 atoms held, in a cell of 1.24 nm² by 27.5 Å, with a dipole correction. Its k-mesh is 2×2 shifted for structures and 3×3 for energies, which are extrapolated from a Gaussian smearing of 0.2 eV. Each energy had a search for lower electronic states. rev-vdW-DF2's also tested for a magnet, and the other methods have spin only where it found one. In a bond or a structure the slab's atoms are marked (s) and the layer's (l), and z is from the slab's highest atom under the layer alone. Atoms count as bonded within 1.22 times the sum of their covalent radii plus 0.1 Å, and hollows of different stacking aren't told apart. Wavenumbers are with the slab held still, so by the reduced mass the stretch of a bond to one of its atoms is too low, by up to about half where that atom is much the lighter. The layer is held still too, so the stretch of a heavy atom's bond to one of its light atoms can be several times too low. The layer serves as the surface. Its atoms stay near their places in the lowest arrangement found in which all touch the slab, and none of the slab's moves by over about 1.8 Å. Each energy is taken against that layer alone. Whatever the equation names is added to the whole layer. Whether such a layer would form, or last at a process's temperature, isn't tested here.", "the_layer_alone_in_rev-vdW-DF2": {"copies_by_their_bonds": {"Si to 1 Si": 7, "Si to 2 Si and 1 W": 6, "Si to 2 Si": 2, "Si to 1 Si and 1 W": 1, "Si to 3 Si and 1 W": 1, "Si to 3 Si": 1}, "contacts_of_bonding_length_between_copies": {"Si–Si": 27}, "it_rebuilds_the_face": "It moves atoms of the slab by up to about 1.4 Å."}, "known_errors": ["Against 9 binding energies of H, O and small molecules on Ru, Rh and Ir, derived from measurements, the mean absolute error was 0.33 eV (29% of the mean size) in rev-vdW-DF2, 0.49 (43%) in r²SCAN+rVV10, 0.33 (29%) in optB88-vdW and 0.29 (25%) in RPBE. In rev-vdW-DF2, all of them were too strong. RPBE's error is mostly that of NH₃ and two alkanes, which it binds too weakly or not at all. In rev-vdW-DF2, 7 differences between them of over 0.2 eV (0.61 on average) were 25% off, and 100% had the right sign. So rev-vdW-DF2 missed our pass mark (0.2 eV and 25%, with differences under 50% off and 85% right in sign). Trends between faces are barely tested. No measured case had a halogen, a precursor or a large ligand, or was on Mo or a compound.", "That check is of clean faces. Among spectators only two values were checked, water's binding among O on Ru and CO's barrier to burning among O on Rh (with 0.44 of a layer, against the measured 0.5), and the mean absolute error was 0.18 eV (20% of the mean size) in rev-vdW-DF2, 0.33 (37%) in r²SCAN+rVV10, 0.18 (21%) in optB88-vdW and 0.27 (30%) in RPBE. These are too few for a pass.", "A lower arrangement may exist. A fragment that is no step's reactant has seldom had such a start.", "Of 161 random states and tops on covered faces, a search twice as long from another seed found one lower by over 0.1 eV for 29 (18%), by 1.12 eV at most, and only a higher one for 25. It found one for 1 of the 2 that had none.", "In 14 random cases with no spin in the narrower cells, VASP's r²SCAN+rVV10 gave the saddles' heights over their two ends within 0.008 eV of this program's on average (1.0% of their mean size), and 0.04 eV at worst."], "search": "The learned potential PET-MAD relaxed 112 starts, and then 64 changes to the lowest. Another learned potential relaxed the lowest again, with more starts. DFT relaxed 3 of the proposed structures.", "reaction": "CH3C(CH2)CH3(g) → CH3C(CH2)CH3*", "its_energy_eV": {"covered": {"rev-vdW-DF2": -2.02, "r²SCAN+rVV10": -2.21, "optB88-vdW": -2.26, "RPBE": -1.0, "range": "1.26 eV, 67% of their mean size (0.24 eV without RPBE)", "signs": "agree"}, "clean": {"rev-vdW-DF2": -1.26, "r²SCAN+rVV10": -1.43, "optB88-vdW": -1.26, "RPBE": -0.29}}, "rise_from_the_clean_face_eV": {"rev-vdW-DF2": -0.76, "r²SCAN+rVV10": -0.78, "optB88-vdW": -1.01, "RPBE": -0.7, "range": "0.31 eV, 38% of their mean size (0.25 eV without RPBE)", "signs": "agree"}, "in_rev-vdW-DF2": {"bonded": "C to 1 Si (×2)", "bonded_on_the_clean_face": "C to 1 Si (×2)", "bonds_to_the_slab_Å": {"C1–Si(l)": [1.93], "C4–Si(l)": [1.95]}, "own_bonds_Å": {"C1–C4": 1.57, "C4–C5": 1.53, "C4–C9": 1.54}, "bader_charge_e": -1.2, "bader_charges_e": {"C1": -0.66, "C4": -0.55, "C5": 0.02, "C9": 0.02}, "work_function_eV": {"the_layer_alone": 4.77, "with_it": 4.33}, "structure_Å": "C1 0.00 0.00 3.66; H2 -1.00 0.47 3.58; H3 -0.09 -0.76 4.46; C4 1.05 1.08 4.11; C5 1.98 0.49 5.19; H6 1.39 0.24 6.09; H7 2.48 -0.42 4.84; H8 2.76 1.21 5.48; C9 0.33 2.31 4.66; H10 -0.31 2.02 5.52; H11 1.04 3.07 5.01; H12 -0.33 2.78 3.91; Si(l) 0.31 -0.98 2.03; Si(l) 2.11 1.59 2.56"}, "doubts": ["Some of these results are doubtful; see the notes after them."], "notes_on_the_results": {"doubts": ["CH3C(CH2)CH3* moves distant atoms of the slab or the layer by up to 0.55 Å, so its energy may include a change of the face itself.", "In rev-vdW-DF2 1 of 3 starts of CH3C(CH2)CH3* didn't stay as they were. The lowest of those moved an atom of the surface by 1.6 Å, 0.78 eV above the given state."]}, "run_times": ["a search for a fragment's layers with the learned potential PET-MAD (113 atoms): 3,032 s on 16 vCPUs (AMD EPYC).", "anneals by molecular dynamics, and relaxations with a learned potential, and not DFT (102 atoms): 103 s on one shared H100.", "relaxations with a learned potential, and not DFT, 2 runs (102 to 114 atoms): 2 to 19 s each on one shared H100.", "rev-vdW-DF2 relaxation of a slab in our DFT code, 8 runs (102 to 114 atoms): 54 to 248 s each on 16 vCPUs (AMD EPYC, Intel Xeon).", "rev-vdW-DF2 single point on a slab in our DFT code, with a search for lower electronic states, 4 runs (102 to 114 atoms): 28 to 359 s each on 16 vCPUs (AMD EPYC).", "a search for a fragment's poses with the learned potential PET-MAD (114 atoms): 716 s on 16 vCPUs (Intel Xeon).", "r²SCAN+rVV10 single point on a slab in our DFT code, with a search for lower electronic states, 2 runs (102 to 114 atoms): 154 to 239 s each on 16 vCPUs (AMD EPYC, Intel Xeon).", "optB88-vdW single point on a slab in our DFT code, with a search for lower electronic states, 2 runs (102 to 114 atoms): 45 to 46 s each on 16 vCPUs (AMD EPYC).", "RPBE single point on a slab in our DFT code, with a search for lower electronic states, 2 runs (102 to 114 atoms): 34 to 51 s each on 16 vCPUs (AMD EPYC).", "rev-vdW-DF2 force constants of an adsorbate by finite differences in our DFT code, 2 runs (114 atoms): 753 to 1,988 s each on 16 vCPUs (AMD EPYC, Intel Xeon)."]}